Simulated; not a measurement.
{"formula": "Y4AgIn", "space_group": "P4/mmm", "property": "plasma frequency and Fermi velocity", "method": {"name": "r²SCAN", "program": "The DFT code and BoltzTraP2 26.3.1", "known_error": "In our tests on 28 metals, its plasma frequencies missed the measured ones by 13% in the median and were mostly too high, most of all in the magnets Fe and FeSn, at 1.7 and 2.6 times the measured."}, "notes": ["BoltzTraP2 interpolated the bands from 300 irreducible k-points. The sums over the Fermi surface are at 300 K, without spin–orbit coupling. The plasma frequency is Drude's, unscreened. All electrons are taken to have one mean free path λ, which isn't calculated. Correlations that make electrons heavier are left out.", "These are the figures of the magnetic order that is given, and can change much with that order.", "The remaining notes are on the crystal's structure and ground state.", "r²SCAN can give a metal moments that are too large, or that the real one lacks, and can choose the wrong order."], "caution": "The crystal's structure or ground state is in some doubt; see the notes after the results.", "structure": {"cell": {"a": 3.669, "c": 12.511}, "sites": [["Y", "2g", 0, 0, 0.3429], ["Y", "2h", 0.5, 0.5, 0.1435], ["Ag", "1a", 0, 0, 0], ["In", "1d", 0.5, 0.5, 0.5]], "relaxed_in": "r²SCAN", "starting_structure": "a calculated one from the Alexandria database"}, "values": {"plasma_frequency_eV": 3.13, "rms_fermi_velocity_1e5_m_per_s": 3.92, "resistivity_times_mean_free_path_1e-16_ohm_m2": 20.8, "lowest_plasma_frequency_eV": 2.25, "highest_plasma_frequency_eV": 3.49, "resistivity_times_mean_free_path_along_best_axis_1e-16_ohm_m2": 17.1, "resistivity_times_mean_free_path_along_worst_axis_1e-16_ohm_m2": 37.3, "spin_polarisation_of_current_percent": -5}, "ground_state": {"method": "r²SCAN", "program": "dft", "energy_above_hull_meV_per_atom": 49, "magnetic_order": "ferromagnetic", "kind_of_order_is_decided_in_this_method": false}, "notes_on_the_results": {"notes": ["The plasma frequency is 3.49 eV in the ab plane and 2.25 along c, with a root mean square of 3.13.", "The resistivity times λ is 17.1 × 10⁻¹⁶ Ω m² in the ab plane and 37.3 along c, with a harmonic mean of 20.8.", "The mean plasma frequency is 2.16 eV for the majority spin and 2.27 eV for the minority spin, which add in squares. In these sums the two spins have 0.39 and 0.30 states per eV and atom, with root-mean-square velocities of 3.58 and 4.32 × 10⁵ m/s. With one relaxation time, the current's spin polarisation is 5%, in favour of the minority spin.", "The remaining notes are on the crystal's structure and ground state.", "The magnetic order is undecided, since the lowest states are too close to rank with confidence."]}, "run_times": {"this_property": ["r²SCAN single point with band energies, 5 runs (6 atoms, 512 k-points, spin-polarised): from 13 s (bands at 132 k-points) to 25 s (bands at 320 k-points) on 16 vCPUs (AMD EPYC), summing to 86 s.", "BoltzTraP2, band interpolation and Boltzmann transport, 3 runs (6 atoms, 11 bands): from 6 s (60 irreducible k-points) to 8 s (300 irreducible k-points) on 4 vCPUs (AMD EPYC), summing to 20 s.", "Together these used 24 vCPU-minutes."]}}